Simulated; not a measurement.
{"formula": "Ti4NiGa3", "space_group": "Pmm2", "property": "plasma frequency and Fermi velocity", "method": {"name": "r²SCAN", "program": "The DFT code and BoltzTraP2 26.3.1", "known_error": "In our tests on 28 metals, its plasma frequencies missed the measured ones by 13% in the median and were mostly too high, most of all in the magnets Fe and FeSn, at 1.7 and 2.6 times the measured."}, "notes": ["BoltzTraP2 interpolated the bands from 294 irreducible k-points. The sums over the Fermi surface are at 300 K, without spin–orbit coupling. The plasma frequency is Drude's, unscreened. All electrons are taken to have one mean free path λ, which isn't calculated. Correlations that make electrons heavier are left out.", "These are the figures of the magnetic order that is given, and can change much with that order."], "caution": "The crystal's structure or ground state is in some doubt; see the notes after the results.", "structure": {"cell": {"a": 3.092, "b": 3.976, "c": 10}, "sites": [["Ti", "1a", 0, 0, 0], ["Ti", "1b", 0, 0.5, 0.3385], ["Ti", "1c", 0.5, 0, 0.5195], ["Ti", "1d", 0.5, 0.5, 0.8251], ["Ni", "1a", 0, 0, 0.7528], ["Ga", "1b", 0, 0.5, 0.6033], ["Ga", "1c", 0.5, 0, 0.251], ["Ga", "1d", 0.5, 0.5, 0.094]], "relaxed_in": "r²SCAN", "starting_structure": "a calculated one from the Alexandria database"}, "values": {"plasma_frequency_eV": 3.22, "rms_fermi_velocity_1e5_m_per_s": 2.94, "resistivity_times_mean_free_path_1e-16_ohm_m2": 14.8, "lowest_plasma_frequency_eV": 1.47, "highest_plasma_frequency_eV": 4.84, "resistivity_times_mean_free_path_along_best_axis_1e-16_ohm_m2": 6.88, "resistivity_times_mean_free_path_along_worst_axis_1e-16_ohm_m2": 64.7, "spin_polarisation_of_current_percent": 10}, "ground_state": {"method": "r²SCAN", "program": "dft", "energy_above_hull_meV_per_atom": 96, "magnetic_order": "ferromagnetic", "kind_of_order_is_decided_in_this_method": false}, "notes_on_the_results": {"notes": ["The plasma frequency is 4.84 eV along a, 2.33 along b and 1.47 along c, with a root mean square of 3.22.", "The resistivity times λ is 6.88 × 10⁻¹⁶ Ω m² along a, 24.2 along b and 64.7 along c, with a harmonic mean of 14.8.", "The mean plasma frequency is 2.38 eV for the majority spin and 2.16 eV for the minority spin, which add in squares. In these sums the two spins have 0.41 and 0.29 states per eV and atom, with root-mean-square velocities of 2.84 and 3.08 × 10⁵ m/s. With one relaxation time, the current's spin polarisation is 10%, in favour of the majority spin.", "The remaining notes are on the crystal's structure and ground state.", "The magnetic order is undecided, since the lowest states are too close to rank with confidence. DFT often gives a metal weak moments that the real one lacks, so this one's may not be real."]}, "run_times": {"this_property": ["r²SCAN single point with band energies, 3 runs (8 atoms, 720 k-points, spin-polarised): from 25 s (bands at 120 k-points) to 40 s (bands at 320 k-points) on 16 vCPUs (AMD EPYC), summing to 1.7 min.", "BoltzTraP2, band interpolation and Boltzmann transport, 2 runs (8 atoms, 14 bands): 7 s (120 irreducible k-points) and 8 s (294 irreducible k-points) on 4 vCPUs (Intel Xeon).", "Together these used 28 vCPU-minutes."]}}